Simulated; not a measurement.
{"formula": "C3BiH9", "space_group": "P-1", "property": "lattice thermal conductivity", "of": {"temperature_K": 600}, "method": {"name": "the phonons' Boltzmann equation with three-phonon, four-phonon and isotope scattering, and wave-like tunnelling between branches, on forces from r²SCAN+rVV10", "program": "The DFT code, phono3py 4.13 and FourPhonon 1.3, with our own scripts for the force constants", "known_error": "In our tests near 300 K, some in PBEsol, crystals that were too anharmonic for this method or had imaginary modes came out at 0.3 to 4 times the measured value."}, "notes": ["Wavevectors q are in the reciprocal axes of the conventional cell.", "The vibrations are calculated without spin–orbit coupling, which can shift them with such heavy atoms.", "The remaining notes are on the crystal's structure and ground state.", "In a crystal of molecules, the gap in r²SCAN+rVV10 was typically 35 to 45% narrower than by G₀W₀ in our tests.", "With spin–orbit coupling a gap in r²SCAN+rVV10 is usually too narrow, so it needn't be nearer the real one than the gap without."], "caution": "Some of these results are doubtful; see the notes after them.", "values": {"conductivity_W_per_m_K": null}, "structure": {"cell": {"a": 6.01, "b": 6.382, "c": 8.628, "alpha": 101.54, "beta": 96.89, "gamma": 120.5}, "sites": [["C", "2i", 0.0223, 0.3659, 0.1684], ["C", "2i", 0.164, 0.2414, 0.7131], ["C", "2i", 0.4381, 0.7762, 0.6228], ["Bi", "2i", 0.3739, 0.6608, 0.8536], ["H", "2i", -0.0303, 0.8005, 0.402], ["H", "2i", -0.0695, 0.6777, 0.7212], ["H", "2i", 0.0061, 0.2301, 0.0612], ["H", "2i", 0.1779, 0.56, 0.1759], ["H", "2i", 0.0494, 0.128, 0.7868], ["H", "2i", 0.3125, 0.1984, 0.6888], ["H", "2i", 0.2444, 0.6742, 0.5334], ["H", "2i", 0.5302, 0.9813, 0.6496], ["H", "2i", 0.4306, 0.275, 0.4255]], "relaxed_in": "r²SCAN+rVV10", "starting_structure": "a measured one from the Crystallography Open Database"}, "ground_state": {"method": "r²SCAN+rVV10", "program": "dft", "energy_above_hull_meV_per_atom": 170, "magnetic_order": "none"}, "notes_on_the_results": {"notes": ["The conductivity isn't settled, since at 600 K the calculated widths of its phonons are on average 91.8% of their frequencies, counting none as over 100%, and we trust this perturbation theory only up to 8%. Without four-phonon scattering, whose calculated rates are unsure once they are so high, the mean width would be 36.4%. The fitted force constants give no imaginary phonon.", "Much of the heat would pass by tunnelling between modes, which this method overestimates in a crystal of weakly bound layers, chains or molecules. The solution itself came to 3.97 W/(m K), as a mean over directions. That and the figures below may be far off, and count as no values. In our tests, crystals that were too anharmonic mostly came out at 0.4 to 0.9 times their measured conductivities, but CuI at 4 times. The force constants were fitted to the forces in 142 randomly displaced supercells, with Born charges found by perturbation theory with r²SCAN.", "By direction, the solution came to 3.70 W/(m K) along a, 3.98 along b and 3.98 along c, and its principal values are 3.67, 3.99 and 4.26. The lowest lies 13° from a. The lowest isn't settled, since much of it is tunnelling between modes, which this method overestimates across weakly bound layers or chains. The middle principal value, 3.99, may be too high, since 100% of it is tunnelling between modes, which this method overestimates across weakly bound chains or molecules.", "The heat capacity is 2.42 MJ/(m³ K). In displacements as large as classical thermal motion's, the cubic forces are 25% of the harmonic ones. The strongest bonds set that figure, which says little of a loosely held atom. Over all the modes, most of which carry little heat, the phonons' widths are on average 91.8% of their frequencies, and would be 36.4% without four-phonon scattering. Four-phonon collisions make 93% of the scattering of those that carry the heat.", "Half of the heat is carried by phonons below 460 cm⁻¹, and nine tenths below 472, in a spectrum that reaches 3147 and whose widest gap runs from 1456 to 3023. Half is carried by free paths of over 0.08 nm, in modes that hold 1.2% of the heat capacity. Half is carried by phonons that are faster than 0.57 km/s, and half by those that live longer than 0.13 ps. These medians follow whichever modes still carry the heat, so more scattering can raise them.", "By frequency, in steps of 50 cm⁻¹ from zero, the shares of the heat are 26, 1, 0, 0, 0, 0, 0, 0, 0 and 70%, with 2% above 500. By branch, counted from the lowest at each wavevector, the first 6 carry 10, 7, 5, 2, 1 and 1%, and the other 72 together 74%.", "These are the 8 modes with the largest shares of the heat on this mesh of 245 wavevectors, each with its number of equivalent wavevectors, its frequency, speed and lifetime, and their joint share: branch 26 at q = (1/7, −1/7, 0), ×2, 463 cm⁻¹, 0.98 km/s, 0.75 ps, 5.2%; branch 2 at q = (1/7, 0, 0), ×2, 12 cm⁻¹, 1.6 km/s, 0.10 ps, 3.5%; branch 1 at q = (1/7, 0, 0), ×2, 9 cm⁻¹, 1.4 km/s, 0.11 ps, 2.8%; branch 26 at q = (−1/7, 1/7, 1/5), ×2, 462 cm⁻¹, 1.0 km/s, 0.28 ps, 2.0%; branch 25 at q = (1/7, 2/7, −1/5), ×2, 456 cm⁻¹, 0.52 km/s, 0.78 ps, 1.6%; branch 25 at q = (1/7, 1/7, 1/5), ×2, 457 cm⁻¹, 0.59 km/s, 0.60 ps, 1.6%; branch 26 at q = (−1/7, 2/7, 1/5), ×2, 460 cm⁻¹, 0.51 km/s, 0.81 ps, 1.5%; branch 3 at q = (1/7, 0, 0), ×2, 20 cm⁻¹, 2.0 km/s, 0.03 ps, 1.4%. The modes nearest Γ also stand for the longer waves that the mesh misses, so their shares, and those of the lowest frequencies, depend on the mesh. The four-phonon rates are sampled at random, so the lifetime and share of a mode that is scattered mostly that way can be far off.", "It would be 3% higher without four-phonon scattering, the same with one isotope of each element, and the same by relaxation times, which treat every collision as resisting the flow. Tunnelling between modes gives 100% of it, or 4.0 W/(m K), which is left out of the shares of the heat above. In grains of 100 nm, whose walls scatter every phonon, it is 3.97 W/(m K), or 100% as much. That includes 4.0 W/(m K) of tunnelling, which was calculated again with the walls' scattering added to the modes' widths. Of the heat in those grains, tunnelling aside, half is carried below 460 cm⁻¹ and nine tenths below 472, and the lowest three branches carry 22%. Tunnelling isn't calculated again for the mean values without four-phonon scattering and with one isotope of each element, but is held at 4.0 W/(m K).", "By the fitted force constants, the lowest optical mode at Γ is 29 cm⁻¹, moving the atoms mostly along a, with 88% of its kinetic energy on Bi; and the lowest mode of the waves that double the cell, at q = (0, 0, 1/2), is 16 cm⁻¹, moving the atoms mostly along a, with 87% of its kinetic energy on Bi. Under 40 cm⁻¹ the fit can be off by tens of cm⁻¹, and can hide a weak instability. A mode can be low because its atoms are heavy, so these shares needn't show which atom is held most loosely.", "At 600 K its phonons are strongly damped. Heat then also shifts their frequencies, which is left out, and can change the value by a third or more. The widths and the four-phonon share may be too high, and the conductivity too low, since the crystal has stiff bonds, with phonons up to 3147 cm⁻¹, and where such bonds swing, as in a molecular ion, this method can overstate four-phonon scattering. Hydrogen's zero-point motion is large, and its effect on the force constants is left out. In our test, r²SCAN gave LiH 1.5 times its measured conductivity, and NaH 3 times a pressed pellet's.", "In its harmonic spectrum, by frozen waves, a mode at Γ or on the zone's boundary is too soft, beside the calculation's noise, to be sure of its frequency or that it's real.", "The remaining notes are on the crystal's structure and ground state.", "Its volume ends 8% smaller than in the measured structure from which it began. The calculation leaves out thermal and zero-point expansion."]}, "run_times": {"this_property": ["Drawing of randomly displaced supercells: 6 s on 4 vCPUs (Intel Xeon).", "r²SCAN+rVV10 single point, 146 runs: from 4 s (78 atoms, 6 k-points) to 35 s (130 atoms, 2×2×2 k-mesh) on 16 vCPUs, summing to 29 min.", "r²SCAN DFPT permittivity and Born charges with their ground state (26 atoms, 40 k-points, further k-points of its own for the field's response): 11 s on 16 vCPUs (AMD EPYC).", "phono3py and FourPhonon, phonon Boltzmann transport with three-phonon scattering and randomly sampled four-phonon processes, after a fit of force constants to given forces (26 atoms, 245 three-phonon q-points): 32 min on 16 vCPUs (AMD EPYC).", "Together these used 16 vCPU-hours."]}}